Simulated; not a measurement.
{"material": "A monolayer of Ga₂SSe₂ (Se–Ga–S–Ga–Se from the bottom), of α-In₂Se₃'s type", "series": ["Monolayers of α-In₂Se₃'s type, with Se–X–S–X–Se from the bottom: the element X changes", "Monolayers of α-In₂Se₃'s type, with Se–Ga–X–Ga–Se from the bottom: the element X changes", "Monolayers of α-In₂Se₃'s type, with X–Ga–S–Ga–Se from the bottom: the element X changes", "Monolayers of α-In₂Se₃'s type, with Se–X–S–Ga–Se from the bottom: the element X changes", "Monolayers of α-In₂Se₃'s type, with Se–Ga–S–X–Se from the bottom: the element X changes"], "method": "Plane-wave PAW DFT in VASP, with static nuclei and a dipole correction, for a free-standing layer. It's relaxed in r²SCAN+rVV10 at 600 eV and 9×9 k-points, and everything is relaxed again in each of r²SCAN, PBEsol and LDA. The polar form's lattice is relaxed. HSE06 gives single points on the r²SCAN+rVV10 structures, at 350 eV and 9×9 k-points. Levels are generalised Kohn–Sham ones, on the mesh and the lines of symmetry, or for HSE06 on its mesh and at the main method's edges and valleys. Spin–orbit coupling is left out unless it's named, and starts with spin were tried in r²SCAN+rVV10. The layer's type of structure is assumed, and it may never have been made in that form. The polar form is tested by shaking it and relaxing it again without symmetry, in one cell. A reversal is the same in every cell, on the polar form's lattice. Its path is a climbing-image elastic band without symmetry, by way of the lowest of several forms that lie midway between the polarities. Any other of those that lies under that band's top gets a band too, and the lowest top, to within 1%, is the barrier. It's tested for a lower way beside it, by its curvatures or, if it's a midway form, by a shake. HSE06's barrier is the summit of a curve through its energies and slopes at every point of r²SCAN+rVV10's path, and not its own saddle's. Real layers switch by nuclei and moving walls, so the barrier gives no coercive field or Curie temperature. The FFT grids are set by hand, so that compared runs share them, and VASP warns wherever one is under its accurate size.", "definitions": "The cell is hexagonal, with 5 atoms. In the polar form the planes are stacked as AbBcA from the bottom, so that the lower metal is fourfold and the upper one sixfold, and reversal swaps those. The polar shift is the middle anion's height over the metals' mean. A metal counts as sixfold if its second distance to that anion is under 1.38 times its first, unless both metals' are over 1.3 times and they have slid over 0.3 of the lattice constant from the stacking AbCaB. The potential's step is the electrostatic potential in the vacuum above less that below, and so is positive where the dipole points up. An electron's vacuum level is that much higher below than above. The polarisation is the dipole per area, which is ε₀ times the step. The barrier is the top of the path over the polar form, with that form's lattice held.", "known_errors": ["Against measurements, r²SCAN+rVV10's mean absolute error, as a share of their mean, is 0.4% for lattice constants (16 values; 8% in changes between like cases, with 15 of 16 the right way; mark met); 21% for polar displacements in the types of NbOI₂ and CuInP₂S₆ (8 values, mostly too low; 33% in changes between like cases, with 5 of 5 the right way; mark missed); 5% for the metals' pairing in NbOI₂'s type (3 values, mostly too high; 16% in changes between like cases, with 3 of 3 the right way; mark met); and it's right on whether one cell is polar, antipolar or centred for 17 of 17 compounds (mark met). The marks are our own, and were set beforehand. Nearly all those measurements are of bulk crystals, and some at room temperature. They don't include the lattices of SnS, SnSe, GeS or GeSe, on which the methods differ far more.", "Polarisations and barriers weren't checked against measurements. In an early sample of these monolayers, r²SCAN+rVV10's barriers differ from the RPA's by 4.6% (4 cases, mostly above, and 8% at worst). A barrier depends steeply on the lattice. Repeats with other shakes and four times the search found no lower form, and moved the relaxed barriers by up to 0.2 meV a cell in SnS, GeSe and In₂Se₃, and 2.5 meV (0.9%) in CuInP₂S₆.", "In an early sample, Quantum ESPRESSO differs from VASP by 0.1% (2 cases, mostly below, and 0.8% at worst) in the polarisation, and 3.0% (2 cases, and 47% at worst) in the barrier. Each such percentage is the sum of the differences' sizes over the sum of the values'. A later case can differ by more than the sample's worst.", "Band edges and gaps weren't checked against measurements. These methods' gaps, HSE06's included, are usually under a free layer's quasiparticle gap."], "verdict": {"r²SCAN+rVV10": "The polar form is a local minimum.", "r²SCAN": "The polar form is a local minimum.", "PBEsol": "The polar form is a local minimum.", "LDA": "The polar form is a local minimum.", "methods_agree_on_whether_it_has_a_stable_polar_form": "yes", "lower_forms": "Another form, listed below or met on the path of reversal, lies under it by at least 24 meV a cell in r²SCAN."}, "form_relaxed_from_a_polar_start": {"r²SCAN+rVV10": {"lattice_A": [3.731], "thickness_A": 6.09, "polar_shift_A": 0.342}, "r²SCAN": {"lattice_A": [3.748], "thickness_A": 6.09, "polar_shift_A": 0.342}, "PBEsol": {"lattice_A": [3.726], "thickness_A": 6.1, "polar_shift_A": 0.357}, "LDA": {"lattice_A": [3.691], "thickness_A": 6.06, "polar_shift_A": 0.357}, "r²SCAN+rVV10_bonds_A": ["Ga: 1 S at 2.20, 3 Se at 2.44", "Ga: 3 Se at 2.49, 3 S at 2.63"], "polarisation_pC_per_m": {"r²SCAN+rVV10": -12.34, "r²SCAN": -12.07, "PBEsol": -11.48, "LDA": -11.85, "HSE06": -12.77}, "potential's_step_V": {"r²SCAN+rVV10": -1.393, "r²SCAN": -1.364, "PBEsol": -1.296, "LDA": -1.338, "HSE06": -1.442}, "gap_eV": {"r²SCAN+rVV10": 1.772, "r²SCAN": 1.824, "PBEsol": 1.388, "PBEsol with spin–orbit coupling": 1.249, "LDA": 1.313, "HSE06": 2.244}, "valence_and_conduction_edges_against_the_vacuum_above_eV": {"r²SCAN+rVV10": [-6.579, -4.807], "r²SCAN": [-6.605, -4.781], "PBEsol": [-6.225, -4.837], "PBEsol with spin–orbit coupling": [-6.086, -4.837], "LDA": [-6.368, -5.056], "HSE06": [-6.834, -4.59]}, "their_places": {"r²SCAN+rVV10": ["0.08 of the way from Γ to M", "M"], "PBEsol with spin–orbit coupling": ["Γ", "0.96 of the way from Γ to M"], "HSE06": ["Γ", "M"]}}, "other_forms'_energies_on_that_lattice_meV_per_cell": {"with sixfold metals and the middle anion centred (AbCaB)": {"r²SCAN+rVV10": 609.25, "r²SCAN": 667.04, "PBEsol": 505.4, "LDA": 486.14, "HSE06": 668.74}, "with both metals fourfold": {"r²SCAN+rVV10": 20.71, "r²SCAN": -3.7, "PBEsol": 71.47, "LDA": 88.32}, "polar, but stacked as AbBaC": {"r²SCAN+rVV10": 12.23, "r²SCAN": 11.57, "PBEsol": 14.73, "LDA": 16.39}}, "other_forms'_energies_on_their_own_lattices_meV_per_cell": {"with sixfold metals and the middle anion centred (AbCaB)": {"r²SCAN+rVV10": 552.87, "r²SCAN": 608.88, "PBEsol": 447.79, "LDA": 423.63}, "with both metals fourfold": {"r²SCAN+rVV10": 2.43, "r²SCAN": -24.23, "PBEsol": 57.06, "LDA": 74.57}, "polar, but stacked as AbBaC": {"r²SCAN+rVV10": 12.16, "r²SCAN": 11.51, "PBEsol": 14.63, "LDA": 16.27}}, "reversal_with_the_lattice_held": {"barrier_meV_per_cell": {"r²SCAN+rVV10": 20.96, "r²SCAN": 8.78, "PBEsol": 71.47, "LDA": 88.5, "HSE06": 6.2}, "deeper_well": "In r²SCAN this path passes through a deeper well, out of which the climb is greater than the barrier.", "methods_agree_that_the_top_is_above_the_polar_form": "yes", "route": {"r²SCAN+rVV10": "By the form with both metals fourfold, which is its top to within 0.5 meV.", "r²SCAN": "By the form with both metals fourfold, with a top on each side of that.", "PBEsol": "By the form with both metals fourfold, which is its top to within 0.5 meV.", "LDA": "By the form with both metals fourfold, which is its top to within 0.5 meV."}, "r²SCAN+rVV10_path": {"note": "The second half is the first one's image.", "distance_over_all_atoms_A": [0.0, 0.32, 0.63, 0.95, 1.27, 1.62, 1.98, 2.27], "energy_meV_per_cell": [0.0, 3.8, 11.2, 18.2, 21.0, 20.9, 20.9, 20.7], "HSE06_energy_meV_per_cell": [0.0, 2.4, 5.3, 6.1, 3.6, 0.7, 1.0, 1.2], "polar_shift_A": [0.34, 0.33, 0.3, 0.25, 0.19, 0.12, 0.06, 0.0], "potential's_step_V": [-1.39, -1.33, -1.19, -0.97, -0.72, -0.46, -0.22, 0.0], "bonds_at_the_top_A": ["Ga: 1 S at 2.19, 2 Se at 2.43, 1 Se at 2.46", "Ga: 1 S at 2.28, 1 Se at 2.44, 2 Se at 2.48, 1 S at 3.08, 1 S at 3.09"], "largest_force_left_at_the_top_eV_per_A": 0.011}}, "other_forms_in_larger_cells": {"search": "The learned potential PET-MAD relaxed 96 shaken starts in cells of 1×1, 2×1, 1×2, 3×1 and 2×2, on the polar form's lattice. r²SCAN+rVV10 then roughly relaxed its lowest other forms, which can lead back to one that is listed above.", "r²SCAN+rVV10": [{"cell": "1×1", "energy_over_the_polar_form_meV_per_cell": 10.0, "space_group_within_0.1_A": "Amm2", "size_of_its_step_V": 0.0, "thickness_A": 6.31}, {"cell": "1×1", "energy_over_the_polar_form_meV_per_cell": 21.0, "space_group_within_0.1_A": "P1", "size_of_its_step_V": 0.13, "thickness_A": 6.25}]}, "r²SCAN+rVV10_structure_relaxed_from_a_polar_start": {"cell_A": [[3.2314, -1.8656, 0.0], [3.2314, 1.8656, 0.0], [0.0, 0.0, 21.0]], "fractional_positions": {"Se": "0.0000 0.0000 0.3549; 0.0000 0.0000 0.6451", "Ga": "0.3333 0.3333 0.4095; 0.6667 0.6667 0.5860", "S": "0.3333 0.3333 0.5141"}}, "run_times": ["r²SCAN+rVV10 relaxation in VASP, 6 runs (5 atoms): 245 to 631 s each on 8 vCPUs (AMD EPYC, Intel Xeon).", "r²SCAN+rVV10 single point and bands in VASP (5 atoms): 157 s on 16 vCPUs (AMD EPYC).", "r²SCAN+rVV10 relaxation in VASP, 11 runs (5 atoms): 292 to 1,902 s each on 16 vCPUs (AMD EPYC, Intel Xeon).", "r²SCAN+rVV10 elastic band in VASP, 2 runs (5 atoms): 993 to 1,973 s each on 32 vCPUs (AMD EPYC).", "r²SCAN relaxation in VASP, 5 runs (5 atoms): 132 to 375 s each on 8 vCPUs (AMD EPYC, Intel Xeon).", "r²SCAN single point and bands in VASP (5 atoms): 141 s on 16 vCPUs (AMD EPYC).", "r²SCAN relaxation in VASP, 9 runs (5 atoms): 378 to 1,540 s each on 16 vCPUs (AMD EPYC, Intel Xeon).", "r²SCAN elastic band in VASP, 2 runs (5 atoms): 405 to 1,836 s each on 32 vCPUs (AMD EPYC, Intel Xeon).", "PBEsol relaxation in VASP, 13 runs (5 atoms): 40 to 844 s each on 8 vCPUs (AMD EPYC, Intel Xeon).", "PBEsol single point and bands in VASP (5 atoms): 89 s on 8 vCPUs (AMD EPYC).", "PBEsol single point and bands with spin–orbit coupling in VASP (5 atoms): 251 s on 16 vCPUs (AMD EPYC).", "PBEsol elastic band in VASP (5 atoms): 838 s on 32 vCPUs (AMD EPYC).", "LDA relaxation in VASP, 13 runs (5 atoms): 51 to 808 s each on 8 vCPUs (AMD EPYC).", "LDA single point and bands in VASP (5 atoms): 83 s on 8 vCPUs (AMD EPYC).", "LDA elastic band in VASP (5 atoms): 571 s on 32 vCPUs (AMD EPYC).", "HSE06 single point in VASP, 10 runs (5 atoms): 301 to 1,836 s each on 32 vCPUs (AMD EPYC, Intel Xeon).", "r²SCAN+rVV10 single points with spin in VASP (5 atoms): 732 s on 16 vCPUs (AMD EPYC).", "r²SCAN+rVV10 single points with spin in VASP (5 atoms): 533 s on 8 vCPUs (AMD EPYC).", "a search for other forms with the learned potential PET-MAD (20 atoms): 152 s on 16 vCPUs (Intel Xeon).", "r²SCAN+rVV10 single points in VASP (5 atoms): 76 s on 8 vCPUs (AMD EPYC)."]}